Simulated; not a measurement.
{"formula": "SrO2", "space_group": "C2/c", "property": "band gap under pressure", "method": {"name": "r²SCAN, from cells of slightly less and more volume with the shape and atoms relaxed, at 0 K", "program": "our DFT code", "known_error": "In our tests of r²SCAN on nine mostly stiff crystals without moments, the gap's dE/d ln V was on average 1.0 eV from the measured one and its dE/dP 7 meV per GPa, though a soft crystal's error per GPa can be many times that."}, "notes": ["The remaining notes are on the crystal's structure and ground state.", "The gap in r²SCAN is typically 20 to 30% too narrow, by our tests."], "caution": "Some of these results are doubtful; see the notes after them.", "values": {"gap_slope_with_pressure_meV_per_GPa": 22.9, "gap_slope_with_log_volume_eV": -1.69, "least_direct_gap_slope_with_log_volume_eV": null, "hydrostatic_bulk_modulus_GPa": 73.8}, "structure": {"cell": {"a": 7.45, "b": 3.738, "c": 7.242, "beta": 119.56}, "sites": [["Sr", "4e", 0, 0.1773, 0.25], ["O", "8f", 0.171, 0.3242, 0.0245]], "relaxed_in": "r²SCAN", "starting_structure": "a calculated one from the Open Quantum Materials Database"}, "ground_state": {"method": "r²SCAN", "program": "our DFT code", "energy_above_hull_meV_per_atom": 0, "band_gap_eV": 3.63, "magnetic_order": "none"}, "repeats": [{"of": "a calculation under pressure", "report": ["Where the record gives no value, any figure that this repeat has for it isn't a value either.", "This is VASP's calculation of the response to pressure, in r²SCAN, after the crystal was relaxed again.", "Under pressure: with 2% less and more volume (steps of 0.02 in ln V), and the shape and atoms relaxed, the pressure changes by +1.49 and −1.48 GPa, which is a bulk modulus of 74.1 GPa.", "The r²SCAN gap changes by +33 meV when squeezed and by −31 meV when stretched, so dE/d ln V is −1.61 eV and dE/dP is 21.7 meV per GPa.", "The least direct gap changes by +7 meV when squeezed and by −50 meV when stretched. Those make no single slope. The squeezed side alone gives a dE/d ln V of −0.36 eV and the stretched side −2.48, and neither counts as a result.", "To allow for noise, this repeat takes a kink 1.5 times as large as a first run would. It may leave a strained cell's shape less fully relaxed, and doesn't refine its search for the band edges."], "run_times": {"this_calculation": ["The learned potential PET-OMat, finite-difference Hessian to precondition DFT's relaxation, 4 runs (6 atoms): 8 to 9 s each on 4 vCPUs (Intel Xeon), summing to 33 s."]}}], "notes_on_the_results": {"notes": ["With 2% less and more volume (steps of 0.02 in ln V), and the shape and atoms relaxed, the pressure changes by +1.47 and −1.48 GPa, which is a bulk modulus of 73.8 GPa. Each 1% of volume changes a by 0.26%, b by 0.48% and c by 0.09%, and the angles too.", "The r²SCAN gap changes by +34 meV when squeezed and by −33 meV when stretched, so dE/d ln V is −1.69 eV and dE/dP is 22.9 meV per GPa.", "The least direct gap changes by −5 meV when squeezed and by −52 meV when stretched. Those make no single slope. The squeezed side alone gives a dE/d ln V of 0.26 eV and the stretched side −2.61, and neither counts as a result."]}, "run_times": {"this_property": ["Our DFT code, r²SCAN relaxation in a fixed cell, 9 runs (6 atoms, 450 k-points): from 5 s (1 step) to 11 s (4 steps) on 16 vCPUs, summing to 74 s.", "Our DFT code, r²SCAN single point with band energies, 3 runs (6 atoms, bands at 95 k-points): from 7 s (96 k-points) to 8 s (108 k-points) on 4 vCPUs (AMD EPYC), summing to 22 s.", "Together these used 21 vCPU-minutes."]}}